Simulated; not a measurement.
{"formula": "Li5AlO4", "space_group": "Pmmn", "property": "spin–orbit splittings at the band edges", "method": {"name": "r²SCAN with spin–orbit coupling", "program": "dft", "known_error": "In our tests on 11 semiconductors with no atom heavier than tellurium, r²SCAN's split-off energies were typically 5% under the measured ones (in Carrier and Wei, arXiv:cond-mat/0403409), while its gaps are usually too narrow, and its spin splittings have had only one test against measurement (Sakano et al., arXiv:1205.3005)."}, "notes": ["The bands, and so the gap, were made self-consistent with spin–orbit coupling, with no atom moved.", "The crystal has an inversion, which with time reversal keeps every level twofold, so no band's spins are split.", "Coordinates of k are in the reciprocal axes of the conventional cell.", "The remaining notes are on the crystal's structure and ground state.", "A real form can lie above another if it is made at high pressure or temperature. DFT can also misrank two forms, as r²SCAN puts rutile above anatase, and hcp Co above bcc.", "The gap in r²SCAN is typically 20 to 30% too narrow, by our tests."], "values": {"r²SCAN_gap_without_the_coupling_eV": 5.77, "r²SCAN_gap_with_the_coupling_eV": 5.76, "valence_top_at": "near k = (0.15, 0, 0.5)", "conduction_bottom_at": "Γ", "valence_spin_splitting_meV": 0, "valence_spin_splitting_coefficient_α_eV_Å": 0, "conduction_spin_splitting_meV": 0, "conduction_spin_splitting_coefficient_α_eV_Å": 0}, "structure": {"origin_choice": 2, "cell": {"a": 6.272, "b": 6.386, "c": 4.594}, "sites": [["Li", "2a", 0.25, 0.25, 0.2062], ["Li", "8g", 0.011, 0.5524, 0.2544], ["Al", "2b", 0.25, 0.75, 0.7752], ["O", "4e", 0.25, 0.5173, 0.9847], ["O", "4f", 0.5133, 0.25, 0.4308]], "relaxed_in": "r²SCAN", "starting_structure": "a calculated one from the Materials Project"}, "ground_state": {"method": "r²SCAN", "program": "dft", "energy_above_hull_meV_per_atom": 6, "magnetic_order": "none"}, "notes_on_the_results": {"notes": ["Without the coupling, neither edge is a threefold level that lies clear of the other bands, so no split-off energy is given.", "The remaining notes are on the crystal's structure and ground state.", "The crystal lies 6 meV per atom above another structure of this formula, one from the Materials Project in space group Pbca."]}, "run_times": {"this_property": ["r²SCAN+SOC single point with band energies (20 atoms, 48 k-points, with a search for the band edges over many further k-points): 7 s on 16 vCPUs (AMD EPYC)."]}}